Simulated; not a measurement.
{"kind": "a ferroelectric domain wall's energy and its barrier to moving", "material": "AlN", "phase": "wurtzite (P6₃mc), whose non-polar parent has flat hexagonal layers. That phase is assumed, and needn't be the stable one, nor switch in practice", "condition": "a bulk crystal strained across its polar axis, by −2% in both directions, with c relaxed, as in a film", "wall": "180° wall on (11-20), the armchair inversion boundary", "method": "Plane-wave PAW DFT at 0 K, with no applied field and no zero-point energy, in our DFT code, whose builds are named with the runs below. The main method is r²SCAN+rVV10, on whose forces the structures were relaxed. The periodic cell has 60 sites and two walls, and is 23 Å long. Its first two vectors are the single domain's, and its third was free, under that domain's own stress, so that the energies are enthalpies. The two domains were joined at a plane and relaxed, from 3 starts. The learned potential PET-MAD then relaxed 15 shaken or shifted copies of one wall, and found no other low form that passed our tests. The step is a climbing elastic band of 7 images, on which one wall moves by 1.52 Å to its next like place, everywhere at once. PET-MAD relaxed 4 starting paths, and DFT 2 of them, with steps that the potential proposed. All that was done again in r²SCAN and PBEsol, each from its own relaxed crystal. The values in LDA and HSE06 are single points on the main method's structures, stretched to each one's own lattice, which tend to agree better than separate relaxations would. Our DFT code's energies are on a 4×4×1 k-mesh through Γ, where the relaxations had it shifted, at a cutoff of 540 eV (510 in HSE06). Its search for lower electronic states was on for each of those points, which were closed shells, without spin. A real wall moves far more easily, by small nuclei and with the help of heat.", "numerical_checks": "In a few early wurtzites and PbTiO₃, VASP's wall energies and barriers on the same structures lay within 3% of these. In 19 walls a search three times as wide changed no energy by over 0.1%, and lowered no barrier by over 3.4 mJ/m² (7%). In short cells of 17 wurtzites and PbTiO₃ the RPA's wall energies lay 3 to 14% over r²SCAN's, and its barriers within 9%. In AgI, CuI and CuBr its energies were 25 to 290% higher, and its barriers up to 41%. In nine fluorites its energies lay within 3%, but for the Pbca wall's, which were about 10 mJ/m² (35 to 71%) lower, and its barriers were up to 54% higher. In longer cells GaN's values moved by under 1%, and the energy and barrier of PbTiO₃'s 90° wall by 1.5 and 11%.", "series": ["The 180° wall on (11-20), the armchair inversion boundary, in bulk AlN that is strained across its polar axis, changing the biaxial strain"], "lab_check": "No measured barrier or binding energy was found, nor any directly measured wall energy, so those are unchecked. The main method met five of six marks on walls' structure and gap, which were set beforehand. At GaN's (10-10) wall one domain's Ga layers lie 7.5 pm along c from the other's N layers, against a measured 8 ± 1 (7% less), and the wall expands by 4.7 pm, against 0 ± 4, which is the miss (1.7% of the planes' spacing; Labat et al., doi:10.1021/acsnano.5b03857). That plane is lower than (11-20), as is seen. The gap there is unchanged within 0.4%, where luminescence suggests a fall of 0.55% (arXiv:1607.04036). That met its mark only barely, so small changes of a gap shouldn't be trusted. In GaN with 31% Sc, the steps between facing columns are 2% larger for the metals, and 15% smaller for N, than those imaged in a film that its authors modelled at that share (arXiv:2312.08645).", "wall_energy_mJ_per_m2": {"r²SCAN+rVV10": 330.1, "r²SCAN": 313.4, "PBEsol": 326.8, "LDA": 343.9, "HSE06": 319.3}, "barrier_to_one_step_mJ_per_m2": {"r²SCAN+rVV10": 374.8, "r²SCAN": 373.5, "PBEsol": 345.5, "LDA": 365.0, "HSE06": 370.2}, "agreement": "The methods agree on the sign of the wall's energy, and span 9% of the largest value. The methods agree on the sign of the barrier, and span 8% of the largest value.", "frame": "The wall lies in the xy plane, with the domain A above it and B below, and a step moves it upwards, so that B grows. From the non-polar parent, A's cations are shifted against its anions towards +x, and B's towards −x, and at a 90° wall both towards +z as well. A row is a line of atoms along x.", "in_r²SCAN+rVV10": {"single_domain": {"lattice_Å": {"a": 3.042, "c": 5.026}, "tensile_stress_GPa": {"a": -10.6, "c": 0.0}, "change_of_polarisation_as_the_wall_passes_by_Berry_phases_µC_per_cm2": 289.3}, "expansion_across_the_wall_pm": 3, "offset_of_A's_cation_lattice_from_B's_along_x_and_y_pm": [72, 0], "rows_across_the_wall": {"columns": "element, height above the wall (Å), shift along x (Å) from the middle of its three anions in the basal plane and the two along c", "rows": ["Al -5.3 -0.621", "Al -5.3 -0.621", "Al -3.8 -0.623", "Al -3.8 -0.623", "Al -2.3 -0.628", "Al -2.3 -0.628", "Al -0.8 -0.510", "Al -0.8 -0.510", "Al 0.8 0.510", "Al 0.8 0.510", "Al 2.3 0.628", "Al 2.3 0.628", "Al 3.8 0.623", "Al 3.8 0.623", "Al 5.3 0.622", "Al 5.3 0.622"]}, "bonds_and_charges": {"about": "An ion's neighbours are the counter-ions within 1.27 times the mean of its three shortest bonds.", "in_a_domain": {"Al": {"ions_by_number_of_neighbours": {"4": 2}, "shortest_mean_longest_bond_Å": [1.863, 1.87, 1.891], "least_and_most_Bader_charge": [2.5, 2.5]}, "N": {"least_and_most_Bader_charge": [-2.5, -2.5]}}, "within_2.9_Å_of_the_wall": {"Al": {"ions_by_number_of_neighbours": {"4": 8}, "shortest_mean_longest_bond_Å": [1.828, 1.861, 1.903], "least_and_most_Bader_charge": [2.51, 2.51]}, "N": {"least_and_most_Bader_charge": [-2.51, -2.51]}}, "the_same_at_the_top_of_the_step": {"Al": {"ions_by_number_of_neighbours": {"3": 1, "4": 7}, "shortest_mean_longest_bond_Å": [1.813, 1.857, 1.954], "least_and_most_Bader_charge": [2.49, 2.51]}, "N": {"least_and_most_Bader_charge": [-2.52, -2.48]}}}, "step": {"wall's_area_in_the_cell_Å2": 26.5, "images'_energies_meV": [0, 312, 619, 489, 619, 564, 298, 40, 0], "share_of_the_step's_dipole_by_formal_charges": [0.0, 0.14, 0.32, 0.48, 0.68, 0.75, 0.87, 0.96, 1.0], "furthest_move": "Al, by 0.71 Å", "order": "The cell's 2 moving rows go one after another.", "field_that_would_tilt_every_image_below_the_start_to_first_order_MV_per_cm": 31.0}}, "in_r²SCAN": {"lattice_Å": {"a": 3.045, "c": 5.031}, "tensile_stress_GPa": {"a": -10.6, "c": 0.0}, "change_of_polarisation_as_the_wall_passes_by_Berry_phases_µC_per_cm2": 288.5}, "in_PBEsol": {"lattice_Å": {"a": 3.051, "c": 5.04}, "tensile_stress_GPa": {"a": -9.8, "c": 0.0}, "change_of_polarisation_as_the_wall_passes_by_Berry_phases_µC_per_cm2": 287.4}, "band_edges": {"about": "On the k-mesh, with the potentials lined up in the middles of the domains.", "r²SCAN+rVV10": {"gap_of_a_single_domain_eV": 5.264, "gap_of_the_cell_with_walls_eV": 5.174, "shifts_of_its_valence_and_conduction_edges_eV": [0.08, -0.01]}, "HSE06": {"gap_of_a_single_domain_eV": 6.022, "gap_of_the_cell_with_walls_eV": 5.92, "shifts_of_its_valence_and_conduction_edges_eV": [0.09, -0.01]}}, "structure_in_r²SCAN+rVV10": {"about": "The atoms within 5.5 Å of the plane where the domains were joined, in Å.", "cell": [[5.026, 0.0, 0.0], [0.0, 5.268, 0.0], [0.0, 2.633, 22.88]], "atoms": ["Al -0.287 4.302 -5.337", "Al 2.226 0.792 -5.337", "N 0.334 0.790 -5.337", "N 2.847 4.304 -5.337", "Al -0.288 1.669 -3.817", "Al 2.225 3.425 -3.817", "N 0.334 3.426 -3.816", "N 2.847 1.669 -3.816", "Al -0.291 4.305 -2.292", "Al 2.222 0.789 -2.292", "N 0.340 0.786 -2.297", "N 2.853 4.308 -2.297", "Al -0.279 1.690 -0.805", "Al 2.234 3.404 -0.805", "N 0.330 3.414 -0.801", "N 2.843 1.680 -0.801", "Al 0.430 4.325 0.811", "Al 2.943 0.770 0.811", "N -0.180 0.780 0.807", "N 2.333 4.314 0.807", "Al 0.441 1.672 2.298", "Al 2.954 3.423 2.298", "N -0.190 3.420 2.303", "N 2.323 1.674 2.303", "Al 0.438 4.303 3.823", "Al 2.951 0.791 3.823", "N -0.184 0.791 3.821", "N 2.329 4.303 3.821", "Al 0.437 1.668 5.342", "Al 2.950 3.425 5.342", "N -0.185 3.425 5.343", "N 2.328 1.669 5.343"]}, "run_times": ["r²SCAN+rVV10 relaxation of the unit cell in our DFT code, with starts or steps proposed by the learned potential PET-MAD, and its Berry phases, 2 runs (4 atoms): 26 to 32 s each on 8 vCPUs (AMD EPYC).", "r²SCAN+rVV10 relaxations and elastic bands of a clean wall in our DFT code, with starts or steps proposed by the learned potential PET-MAD (60 atoms): 517 s on 8 vCPUs (AMD EPYC).", "r²SCAN+rVV10 single points in our DFT code, with a search for lower electronic states (60 atoms): 41 s on 8 vCPUs (AMD EPYC).", "LDA relaxation of the unit cell in our DFT code, with starts or steps proposed by the learned potential PET-MAD, and its Berry phases, 2 runs (4 atoms): 17 to 25 s each on 8 vCPUs (AMD EPYC).", "LDA single points in our DFT code, with a search for lower electronic states (60 atoms): 25 s on 8 vCPUs (AMD EPYC).", "HSE06 relaxation of the unit cell in our DFT code, with starts or steps proposed by the learned potential PET-MAD, 2 runs (4 atoms): 19 to 24 s each on 8 vCPUs (AMD EPYC).", "HSE06 single points in our DFT code, with a search for lower electronic states (60 atoms): 24 s on one H200.", "r²SCAN relaxation of the unit cell in our DFT code, with starts or steps proposed by the learned potential PET-MAD, and its Berry phases, 2 runs (4 atoms): 22 to 27 s each on 8 vCPUs (AMD EPYC).", "r²SCAN relaxations and elastic bands of a clean wall in our DFT code, with starts or steps proposed by the learned potential PET-MAD (60 atoms): 577 s on 8 vCPUs (AMD EPYC).", "r²SCAN single points in our DFT code, with a search for lower electronic states (60 atoms): 33 s on 8 vCPUs (AMD EPYC).", "PBEsol relaxation of the unit cell in our DFT code, with starts or steps proposed by the learned potential PET-MAD, and its Berry phases, 2 runs (4 atoms): 20 to 27 s each on 8 vCPUs (AMD EPYC).", "PBEsol relaxations and elastic bands of a clean wall in our DFT code, with starts or steps proposed by the learned potential PET-MAD (60 atoms): 376 s on 8 vCPUs (AMD EPYC).", "PBEsol single points in our DFT code, with a search for lower electronic states (60 atoms): 32 s on 8 vCPUs (AMD EPYC)."]}